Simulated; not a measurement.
{"formula": "FeN2F2", "space_group": "C2/m", "property": "refractive index and optical absorption", "method": {"name": "r²SCAN+rVV10 by independent particles, moved to HSE06's gap, without excitons, local fields, phonons or spin–orbit coupling", "program": "dft", "known_error": "We have no test on magnets, and in our tests on 54 other crystals with direct gaps over 1.2 eV, it missed the refractive index measured below the gap by 3% on average."}, "notes": ["The onsets share the error of HSE06's gap. In our tests on 44 magnetic insulators of 3d metals, HSE06 missed the measured gap, mostly an edge of absorption, by 0.7 eV on average, and was usually too wide.", "The remaining notes are on the crystal's structure and ground state.", "Without a U, the gap in r²SCAN+rVV10 of a compound with moments on an open d shell can be several times too narrow.", "r²SCAN+rVV10 can choose the wrong magnetic order, or give one to a crystal that really has none."], "caution": "Some of these results are doubtful; see the notes after them.", "structure": {"cell": {"a": 5.752, "b": 3.249, "c": 7.926, "beta": 107.34}, "sites": [["Fe", "2a", 0, 0, 0], ["N", "4i", 0.4974, 0, 0.4314], ["F", "4i", 0.2894, 0, 0.8847]], "relaxed_in": "r²SCAN+rVV10", "starting_structure": "a calculated one from the Alexandria database"}, "values": {"refractive_index_at_long_wavelengths": 1.47, "electronic_permittivity": 2.16, "refractive_index_at_589_nm": 1.48, "refractive_index_at_589_nm_by_polarisation": {"at 29° from a": 1.44, "at 24° from b": 1.45, "at 7° from c": 1.55}, "birefringence_at_long_wavelengths": 0.116, "birefringence_at_589_nm": 0.119, "abbe_number": 66, "onset_of_direct_absorption_at_1_per_μm_eV": 4.46, "onset_above_band_gap_eV": 0.22, "onset_of_direct_absorption_at_10_per_μm_eV": 7.6, "direct_absorption_at_589_nm_per_μm": 0, "efficiency_of_an_ideal_solar_cell_0.5_μm_thick_by_direct_absorption_percent": 0.0}, "ground_state": {"method": "r²SCAN+rVV10", "program": "dft", "energy_above_hull_meV_per_atom": 87, "magnetic_order": "antiferromagnetic"}, "notes_on_the_results": {"notes": ["Every transition is moved up by 2.90 eV, which makes the least direct gap 4.24 eV, as in HSE06. That is also its band gap.", "The transition across r²SCAN+rVV10's least direct gap is forbidden or nearly so: its Kane energy 2|p|²/m is under 0.01 eV. No transition at that point up to 3.0 eV higher has a mean Kane energy of 1 eV.", "Some polarisation reaches 1 per μm at 4.44 eV, and each has done so by 5.68 eV. But they don't all reach it at once until 6.37 eV.", "Up to 11 eV, the mean ε₂, smoothed by 0.1 eV, has peaks of 0.42 at 5.3 eV, 0.26 at 6.5 eV, 0.35 at 7.7 eV and 0.68 at 9.7 eV.", "The shift exceeds the gap that it corrects, so the strength of the absorption near the edge is uncertain. Where that absorption is strong, the index is uncertain too, even at long wavelengths. In a magnet one shift for all transitions is crude, and those within an ion's own shell, which colour many such crystals, are missing. Its magnetic order, with its orbitals, has less symmetry than the given structure, and so adds to any difference between polarisations. Domains, or warmth, would average that part out. Local fields would lower the index and the absorption most for light polarised perpendicular to its layers. In our tests on four layered semiconductors, that index less the one within the layers was 0.2 to 0.6 too high, so a large birefringence may be half the real one, and a small one many times too small or of the wrong sign.", "The remaining notes are on the crystal's structure and ground state.", "In its magnetic order, a distortion strains the crystal by up to 2.6% and shifts atoms by up to 0.07 Å, which is averaged out in the structure that is given."]}, "run_times": {"this_property": ["HSE06 single point with band energies (10 atoms, 64 k-points, bands at 4 k-points, spin-polarised): 25 s on 16 vCPUs (AMD EPYC).", "r²SCAN+rVV10 single point with independent-particle optics (10 atoms, 280 k-points, 140-point k-mesh for the optics, 81 bands, k·p interpolation between the k-points, spin-polarised): 36 s on 16 vCPUs (AMD EPYC).", "r²SCAN+rVV10 single point with independent-particle optics (10 atoms, 280 k-points, 1 k-point for the optics, 24 empty bands, spin-polarised): 43 s on 16 vCPUs (AMD EPYC).", "Together these used 28 vCPU-minutes."]}}